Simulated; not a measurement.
{"formula": "RbK2InI4", "space_group": "P2/m", "property": "band gap", "method": {"name": "HSE06, without phonons or spin–orbit coupling, but for the values that name the coupling", "program": "dft", "known_error": "In our tests on 31 oxides and halides of Zn, Cd, Ga, In, Ge, Sn or Sb, HSE06's gap was nearly always narrower than the measured one, by 0.55 eV on average."}, "notes": ["The change that spin–orbit coupling makes to the gap is from HSE06 made self-consistent with it.", "Coordinates of k are in the reciprocal axes of the conventional cell."], "values": {"band_gap_eV": 3.64, "gap_type": "indirect", "valence_top_at": "zone-boundary point k = (0, 0, 0.5)", "conduction_bottom_at": "zone-boundary point k = (0.5, 0, 0)", "least_direct_gap_eV": 3.68, "least_direct_gap_at": "zone-boundary point k = (0, 0, 0.5)", "band_gap_with_spin_orbit_eV": 3.54, "least_direct_gap_with_spin_orbit_eV": 3.58}, "structure": {"cell": {"a": 8.626, "b": 4.984, "c": 8.682, "beta": 109.35}, "sites": [["Rb", "1a", 0, 0, 0], ["K", "1f", 0, 0.5, 0.5], ["K", "1g", 0.5, 0, 0.5], ["In", "1e", 0.5, 0.5, 0], ["I", "2m", 0.2552, 0, 0.7468], ["I", "2n", 0.2591, 0.5, 0.2576]], "relaxed_in": "r²SCAN+rVV10", "starting_structure": "a calculated one from the Alexandria database"}, "ground_state": {"method": "r²SCAN+rVV10", "program": "dft", "energy_above_hull_meV_per_atom": 24, "band_gap_eV": 3.22, "band_gap_with_spin_orbit_eV": 3.13, "magnetic_order": "none"}, "run_times": {"this_property": ["HSE06 single point with band energies, 2 runs (8 atoms, bands at 2 k-points): 11 s (16 k-points) and 13 s (12 k-points) on 16 vCPUs (Intel Xeon).", "HSE06+SOC single point with band energies (8 atoms, 12 k-points, bands at 2 k-points): 84 s on 16 vCPUs (Intel Xeon).", "Together these used 29 vCPU-minutes."]}}